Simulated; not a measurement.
{"formula": "YAl3", "space_group": "P6_3/mmc", "property": "relaxed structure and ground state", "method": {"name": "PBE+D3", "program": "dft", "in_general": "The crystal is relaxed with density functional theory in a plane-wave PAW code, using PBE+D3, with spin. That is PBE, a GGA functional, with the D3(BJ) correction for dispersion forces. DFT starts from a learned potential's guess (PET-MAD or PET-OMat) where that lies near the starting structure, and from the starting structure too where the guess goes far. A few collinear magnetic orders are tried wherever a moment survives, and the relaxation keeps the starting symmetry unless such an order lowers it. All this is at 0 K, for perfectly ordered crystals, without zero-point energy, spin–orbit coupling or a Hubbard U."}, "values": {"volume_Å3_per_atom": 18.95, "density_g_per_cm3": 3.72, "formation_energy_eV_per_atom": -0.448, "band_gap_eV": 0.0, "magnetic_order": "none"}, "structure": {"cell": {"a": 6.183, "c": 4.579}, "sites": [["Y", "2c", "1/3", "2/3", 0.25], ["Al", "6h", 0.8522, 0.7044, 0.25]], "relaxed_in": "PBE+D3", "starting_structure": "a calculated one from the Materials Project", "before_relaxation": {"space_group": "P6_3/mmc", "cell": {"a": 6.266, "c": 4.595}, "sites": [["Y", "2c", "1/3", "2/3", 0.25], ["Al", "6h", 0.8548, 0.7096, 0.25]]}}, "notes_on_the_results": {"notes": ["Relaxed YAl₃: space group P6_3/mmc, 8 atoms in the primitive cell, 18.95 Å³ per atom, 3.72 g/cm³", "Neighbours: Y has 12 Al (6 at 3.03 and 6 at 3.10 Å) [anticuboctahedron]. Al has 6 Al (2 at 2.74 and 4 at 2.78 Å) and 4 Y (2 at 3.03 and 2 at 3.10 Å).", "Formation energy: −0.448 eV per atom, from hcp Y (space group P6_3/mmc) and fcc Al (space group Fm-3m).", "Magnetism: no moments survive from a start with parallel spins.", "Band gap (PBE+D3): none, so it is a metal. The density of states at the Fermi level, averaged over about 0.1 eV, is 0.39 per eV per atom."]}, "run_times": {"this_calculation": ["PBE+D3 single point, 4 runs (8 atoms): from 3 s (288 k-points, light settings) to 4 s (288 k-points, spin-polarised, light settings) on 4 vCPUs (AMD EPYC), summing to 15 s.", "PBE+D3 relaxation, 2 runs (8 atoms): 6 s (704 k-points, 5 steps) and 7 s (288 k-points, 6 steps) on 4 vCPUs (AMD EPYC).", "PBE+D3 single point with band energies (8 atoms, 441 k-points, bands at 148 k-points): 5 s on 4 vCPUs (AMD EPYC).", "s-dftd3, D3 dispersion energies at several volumes (8 atoms): 1 s on 4 vCPUs (Intel Xeon).", "Together these used 2.3 vCPU-minutes."]}}